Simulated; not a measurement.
{"formula": "BiScO4", "space_group": "P2/c", "property": "elastic stiffness", "method": {"name": "r²SCAN, from the stresses under strains of about 1% with the atoms relaxed, at 0 K", "program": "dft", "known_error": "In our tests of r²SCAN on semiconductors and insulators without moments, the bulk modulus was typically 6% from the measured one (167 crystals), and the shear modulus 4%, mostly too high (57)."}, "notes": ["The constants are the independent ones, in Voigt's notation, with x along a and y in the plane of a and b.", "The first three moduli are a polycrystal's, as Hill's means of Reuss's and Voigt's bounds, and they give the sound speeds and the Debye temperature. The hydrostatic bulk modulus is a single crystal's, in the limit of zero pressure. The minimum conductivity is Cahill's estimate of what vibrations alone would carry in the same solid fully disordered, at high temperature, and isn't the crystal's.", "An elastically stable crystal can still have unstable vibrations.", "The values leave out spin–orbit coupling.", "The remaining notes are on the crystal's structure and ground state.", "The gap in r²SCAN is typically 20 to 30% too narrow, by our tests."], "structure": {"cell": {"a": 4.903, "b": 5.804, "c": 5.324, "beta": 91.31}, "sites": [["Bi", "2e", 0, 0.1751, 0.25], ["Sc", "2f", 0.5, 0.6643, 0.25], ["O", "4g", 0.2291, 0.1057, 0.9253], ["O", "4g", 0.2723, 0.3964, 0.4205]], "relaxed_in": "r²SCAN", "starting_structure": "a calculated one from the Open Quantum Materials Database"}, "values": {"bulk_modulus_GPa": 151, "shear_modulus_GPa": 68.9, "young_modulus_GPa": 180, "poisson_ratio": 0.3, "elastically_stable": true, "elastic_constants_GPa": {"C11": 224, "C12": 131, "C13": 128, "C22": 219, "C23": 76.2, "C33": 257, "C44": 59.9, "C55": 84.0, "C66": 99.4, "C15": 7.8, "C25": -7.1, "C35": 16.9, "C46": -7.1}, "density_g_per_cm3": 6.97, "hydrostatic_bulk_modulus_GPa": 150, "bulk_modulus_bounds_GPa": [150, 152], "shear_modulus_bounds_GPa": [64.9, 73.0], "universal_anisotropy_index": 0.64, "bulk_over_shear_modulus": 2.19, "young_moduli_along_x_y_z_GPa": [116, 141, 182], "linear_compressibilities_along_x_y_z_per_TPa": [1.48, 2.86, 2.33], "longitudinal_sound_speed_km_per_s": 5.9, "transverse_sound_speed_km_per_s": 3.14, "mean_sound_speed_km_per_s": 3.51, "debye_temperature_K": 449, "minimum_lattice_thermal_conductivity_W_per_m_K": 1.3}, "ground_state": {"method": "r²SCAN", "program": "dft", "energy_above_hull_meV_per_atom": 23, "magnetic_order": "none"}, "run_times": {"this_property": ["r²SCAN relaxation in a fixed cell for the elastic constants, 9 runs (12 atoms, 120 k-points): from 16 s (3 steps) to 83 s (4 steps) on 4 vCPUs, summing to 5.7 min."]}}